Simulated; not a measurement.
{"formula": "Fr4Sb2S5", "space_group": "Cm", "property": "Mössbauer parameters", "of": {"nucleus": "121Sb"}, "method": {"name": "r²SCAN+rVV10", "program": "dft", "known_error": "In our tests its isomer shifts missed 16 measured ones by 0.5 mm/s on average, and its quadrupole couplings missed 83 measured ones of various elements, three of them Sb's, by 10% in the median."}, "notes": ["The parameters are for atoms at rest. Velocities are for the γ ray of 37.13 keV. The coupling is eQVzz, for the ground level's tabulated quadrupole moment Q of −543 mb (Stone, IAEA, INDC(NDS)-0833, 2021). A site's number counts its element's sites in the structure's order.", "The isomer shift is against InSb, from the density at the nucleus by a straight line that is fitted to the measured shifts of 16 sites. In our tests that line put InSb itself at +0.47 mm/s, and not at zero. How well it ranks similar crystals hasn't been tested.", "Spin–orbit coupling is left out, which can move the gradients at and beside Sb. In our tests it moved some heavy elements' by next to nothing, and Bi's in Bi₂Se₃ by over half.", "The remaining notes are on the crystal's structure and ground state.", "Nearly all the compounds of Fr from which the hull is built are copies of like elements' compounds, so a missing competing phase is likelier than usual.", "The gap in r²SCAN+rVV10 is typically 20 to 30% too narrow, by our tests."], "values": {"sites": {"Sb1": {"isomer_shift_mm_per_s": -2.12, "quadrupole_coupling_mm_per_s": 13.21, "Vzz_1e21_V_per_m2": -30.1, "asymmetry": 0.52, "Vzz_axis": "at 55° to its shortest bond (to S)"}, "Sb2": {"isomer_shift_mm_per_s": -1.75, "quadrupole_coupling_mm_per_s": 12.67, "Vzz_1e21_V_per_m2": -28.9, "asymmetry": 0.55, "Vzz_axis": "at 57° to its shortest bond (to S)"}}, "mean_isomer_shift_mm_per_s": -1.94}, "structure": {"cell": {"a": 11.469, "b": 8.261, "c": 9.76, "beta": 105.82}, "sites": [["Fr", "2a", 0, 0, 0], ["Fr", "2a", 0.1118, 0, 0.5679], ["Fr", "2a", 0.362, 0, 0.3372], ["Fr", "2a", 0.6895, 0, 0.6269], ["Sb", "2a", 0.4472, 0, 0.8642], ["Sb", "2a", 0.7205, 0, 0.2377], ["S", "2a", 0.6738, 0, 0.9732], ["S", "4b", 0.1071, 0.2744, 0.2842], ["S", "4b", 0.4296, 0.2185, 0.6991]], "relaxed_in": "r²SCAN+rVV10", "starting_structure": "a guess, made by putting other elements into another crystal's structure, with its cell estimated from like compounds, by learned potentials and a fit to DFT's volumes"}, "ground_state": {"method": "r²SCAN+rVV10", "program": "dft", "energy_above_hull_meV_per_atom": 23, "magnetic_order": "none"}, "notes_on_the_results": {"notes": ["By Löwdin's projections, Sb1's valence shell holds 1.72 s and 2.65 p electrons, of which the p orbital along the axis of Vzz holds 1.12 electrons, and the two across it 0.76 each on average; Sb2's valence shell holds 1.69 s and 2.68 p electrons, of which the p orbital along the axis of Vzz holds 1.14 electrons, and the two across it 0.77 each on average. These counts move charge from anions to cations, so they compare only between sites with like neighbours, and to about 0.03 electron. In our tests such counts followed large changes of a gradient, but not always those of about 10%. In a few test crystals an s electron was worth about −19 mm/s of shift, and a p electron +1."]}, "run_times": {"this_property": ["r²SCAN+rVV10 single point with electric field gradients (11 atoms, 96 k-points): 19 s on 16 vCPUs (Intel Xeon).", "r²SCAN+rVV10 single point (11 atoms, 96 k-points): 34 s on 16 vCPUs (Intel Xeon).", "Together these used 14 vCPU-minutes."]}}